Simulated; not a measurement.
{"formula": "C12H22CaO14", "space_group": "C2", "property": "relaxed structure and formation energy", "method": {"name": "r²SCAN+rVV10", "program": "dft", "known_error": "On molecular and organic crystals with hydrogen in our tests, none with a Hubbard U, it put 14 formation energies 0.1 eV per atom below their measured enthalpies, and made volumes 5% too small, on average. Its competing phases and elements may have used one too. Put on one zero, their energies agreed within 0.13 meV per atom in nine of ten, but about one magnetic run in fifty ended in another state."}, "notes": ["The hull is built from a list of measured and predicted phases of these elements, in the same method. Most of those were relaxed by a learned potential and then loosely by DFT, which in a few left the potential's cell as it was.", "The formation energy leaves out zero-point energy, which matters with so much hydrogen.", "An organic compound can lie far above the hull and still keep, since its bonds change only over high barriers.", "The groups are judged by their atoms' distances, and leave out bonds to metals.", "A label such as H1 counts that element's sites, in the structure's order.", "The formation energy is relative to fcc Ca, H₂ molecules, graphite and O₂ molecules.", "Our list of phases has no other structure of this formula, so none was compared.", "The gap in r²SCAN+rVV10 is typically 20 to 30% too narrow, by our tests."], "values": {"formation_energy_eV_per_atom": -0.792, "energy_above_hull_meV_per_atom": 182, "cohesive_energy_eV_per_atom": 4.59, "band_gap_eV": 5.3, "gap_is_direct": false, "least_direct_gap_eV": 5.39, "density_g_per_cm3": 1.81, "volume_Å3_per_atom": 8.06, "magnetic_order": "none", "covalent_groups_of_non_metals_per_formula_unit": {"C6H11O7": 2}, "dimensions_of_bonding": 2, "is_polar": true, "nearest_neighbours_Å": {"H–O": 0.98, "H–C": 1.09, "C–O": 1.26, "Ca–O": 2.39}, "neighbours": {"Ca": "8 O (2 at 2.39, 4 at 2.40 and 2 at 2.43 Å)", "H1, H4, H6, H7, H9 and H10": "1 C at 1.09 to 1.10 Å", "H2 and H3": "1 O at 0.99 to 1.00 Å, facing 1 O at 1.62 to 1.74 Å (O–H···O 169 to 177°)", "H5, H8 and H11": "1 O at 0.98 to 0.99 Å, facing 1 O at 1.76 to 1.84 Å (O–H···O 150 to 176°)", "C1": "2 H at 1.09 Å (110° apart), 1 O at 1.43 Å and 1 C at 1.52 Å (O–C–C 112°)", "C2, C4, C5 and C6": "1 H at 1.09 to 1.10 Å, 1 O at 1.41 to 1.43 Å and 2 C at 1.52 to 1.54 Å", "C3": "2 O at 1.26 Å (126° apart) and 1 C at 1.54 Å", "O1, O2 and O4": "1 H at 0.98 to 1.00 Å, 1 C at 1.41 to 1.43 Å and 1 Ca at 2.40 to 2.43 Å", "O3": "1 C at 1.26 Å and 1 Ca at 2.39 Å", "O5": "1 C at 1.26 Å", "O6 and O7": "1 H at 0.98 to 0.99 Å and 1 C at 1.43 Å"}, "lowest_mixture_of_other_formulas": [{"formula": "CaCO3·6H2O", "space_group": "C2/c", "share_of_atoms": 0.469, "formation_energy_eV_per_atom": -1.38, "structure_is_from": "the Materials Project"}, {"formula": "H2O", "space_group": "R-3", "share_of_atoms": 0.306, "formation_energy_eV_per_atom": -1.067, "structure_is_from": "the Materials Project"}, {"formula": "C", "share_of_atoms": 0.225}], "energy_above_that_mixture_meV_per_atom": 182}, "structure": {"cell": {"a": 15.56, "b": 5.747, "c": 8.988, "beta": 100.54}, "sites": [["Ca", "2a", 0, 0.0054, 0], ["H", "4c", 0.0144, 0.8849, 0.3705], ["H", "4c", 0.0817, 0.5431, 0.0877], ["H", "4c", 0.12, 0.743, 0.8236], ["H", "4c", 0.1151, 0.5696, 0.3626], ["H", "4c", 0.1289, 0.1958, 0.2562], ["H", "4c", 0.1209, 0.9739, 0.4608], ["H", "4c", 0.1163, 0.0625, 0.6648], ["H", "4c", 0.1882, 0.4134, 0.6168], ["H", "4c", 0.2116, 0.9058, 0.1873], ["H", "4c", 0.2242, 0.5286, 0.0865], ["H", "4c", 0.2491, 0.3587, 0.389], ["C", "4c", 0.0801, 0.9279, 0.3529], ["C", "4c", 0.118, 0.7177, 0.2863], ["C", "4c", 0.1201, 0.3129, 0.8392], ["C", "4c", 0.1472, 0.0753, 0.7844], ["C", "4c", 0.2122, 0.7623, 0.2681], ["C", "4c", 0.2467, 0.051, 0.7941], ["O", "4c", 0.064, 0.6771, 0.1435], ["O", "4c", 0.0716, 0.1215, 0.252], ["O", "4c", 0.0956, 0.3185, 0.9651], ["O", "4c", 0.1156, 0.9, 0.8698], ["O", "4c", 0.1248, 0.4842, 0.7541], ["O", "4c", 0.2354, 0.3399, 0.2788], ["O", "4c", 0.2382, 0.3301, 0.5885]], "relaxed_in": "r²SCAN+rVV10", "before_relaxation": {"source": "a measured one from the Crystallography Open Database", "space_group": "C2", "cell": {"a": 15.87, "b": 5.876, "c": 9.159, "beta": 99.55}, "sites": [["Ca", "2a", 0, 0, 0], ["H", "4c", 0.0274, 0.8761, 0.3774], ["H", "4c", 0.0863, 0.5671, 0.0979], ["H", "4c", 0.1088, 0.7896, 0.8163], ["H", "4c", 0.114, 0.5837, 0.3464], ["H", "4c", 0.1159, 0.177, 0.2587], ["H", "4c", 0.1201, 0.9596, 0.4407], ["H", "4c", 0.1251, 0.0678, 0.6815], ["H", "4c", 0.2059, 0.415, 0.6027], ["H", "4c", 0.2127, 0.8823, 0.1983], ["H", "4c", 0.2312, 0.5441, 0.1007], ["H", "4c", 0.2405, 0.3676, 0.3669], ["C", "4c", 0.0821, 0.9172, 0.3507], ["C", "4c", 0.1179, 0.7174, 0.284], ["C", "4c", 0.1212, 0.3082, 0.8415], ["C", "4c", 0.1511, 0.0825, 0.7859], ["C", "4c", 0.2113, 0.7534, 0.2658], ["C", "4c", 0.2443, 0.058, 0.7942], ["O", "4c", 0.067, 0.6773, 0.1363], ["O", "4c", 0.0706, 0.1077, 0.2533], ["O", "4c", 0.0928, 0.3086, 0.9625], ["O", "4c", 0.1151, 0.9057, 0.8666], ["O", "4c", 0.1306, 0.4839, 0.7642], ["O", "4c", 0.2359, 0.347, 0.2773], ["O", "4c", 0.2422, 0.3202, 0.5914]]}}, "measured": ["Measured at 298 K: a = 15.870 Å, b = 5.876 Å, c = 9.159 Å and β = 99.55° (source paper unknown; COD 1558937). The relaxed volume is 6.2% smaller. In the measured cell, the relaxed fractional coordinates put every atom but H within 0.12 Å of its measured place, and every H within 0.34 Å. A measured place of H is often rough, above all where it was found with X-rays, which hardly see H and put it too near the atom that it is bonded to."], "notes_on_the_results": {"notes": ["DFT reaches this structure both by itself and after a learned potential has taken the relaxation's first steps. No distortion of lower symmetry was looked for, except any that an order of spins or orbitals brings, so the crystal may be unstable against one.", "Its volume ends 6% smaller than in the measured structure from which it began. The calculation leaves out thermal and zero-point expansion.", "The strongest bonds, judged by their lengths, form layers, and the shortest contact between those is H–O at 1.84 Å. Between atoms other than H it is O–O at 2.78 Å.", "No moments survive from a start with parallel spins.", "The band gap is indirect, from the zone-boundary point k = (0.5, 0.5, −0.5) to the zone-boundary point k = (1, 0, 0). The least direct gap lies at the zone-boundary point k = (1, 0, 0). Here k is in the reciprocal axes of the conventional cell."]}, "run_times": {"relaxation_and_ground_state": ["The learned potential PET-MAD, first guess at the structure, which DFT may not use (49 atoms): 26 s on 4 vCPUs (Intel Xeon).", "r²SCAN+rVV10 single point, 2 runs (49 atoms, 24 k-points, spin-polarised): 13 to 14 s each on 16 vCPUs (AMD EPYC).", "r²SCAN+rVV10 relaxation, 3 runs (49 atoms): from 14 s (16 k-points, 10 steps) to 30 s (24 k-points, 12 steps) on 16 vCPUs (AMD EPYC), summing to 65 s.", "r²SCAN+rVV10 single point with band energies, 2 runs (49 atoms, 30 k-points): 27 s (bands at 55 k-points) and 32 s (bands at 79 k-points) on 16 vCPUs (AMD EPYC).", "Together these used 42 vCPU-minutes."]}}